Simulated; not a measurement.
{"formula": "NiCoV4O12", "space_group": "P1", "property": "electric field gradients and quadrupole couplings", "method": {"name": "r²SCAN+U (U = 2.4 eV on Ni, 2.3 eV on Co and 1 eV on V)", "program": "our DFT code", "known_error": "In our tests on 74 crystals, none a known magnet or with a U, 83 quadrupole couplings lay typically 10% from the measured ones, but small ones can be far off, and in four salts with nearly degenerate d orbitals Fe's Mössbauer splittings were mostly 1.6 to 3 times too large."}, "notes": ["The gradients are for atoms at rest. Vzz is the tensor's principal value of largest size. A coupling is the size of eQVzz/h, for the isotope's tabulated quadrupole moment Q (Stone, IAEA, INDC(NDS)-0833, 2021). A site's number counts its element's sites in the structure's order.", "The gradient at Ni is less sure than the known error says. In our repeats of gradients over 0.3 × 10²¹ V/m² that passed our other checks, our DFT code's and VASP's sizes differed by over a quarter at 17 of 48 sites of Ni and 12 of 44 of Ir, against 4% of all others.", "The gradients are those of the magnetic state, whose order, uneven filling of the orbitals or slight distortion can give a site a gradient or an asymmetry that the structure's symmetry forbids. Where it makes a site's atoms differ, the largest is given. An NQR line leaves out the hyperfine field of that order, which would split it.", "The remaining notes are on the crystal's structure and ground state.", "In our tests on oxides, the gap in r²SCAN with a U missed measured ones by 0.5 eV on average, and was about as often too wide as too narrow.", "r²SCAN+U can choose the wrong magnetic order, or give one to a crystal that really has none.", "With a U, an order of the d orbitals can distort a crystal far more than it really does."], "caution": "Some of these results are doubtful; see the notes after them.", "values": {"sites": {"Ni": {"Vzz_1e21_V_per_m2": 1.86, "asymmetry": 0.06, "isotope": "61Ni", "quadrupole_coupling_size_MHz": 7.29, "highest_NQR_line_MHz": 3.65}, "Co": {"Vzz_1e21_V_per_m2": 8.69, "asymmetry": 0.27, "isotope": "59Co", "quadrupole_coupling_size_MHz": 88.2, "highest_NQR_line_MHz": 18.8}, "V1": {"Vzz_1e21_V_per_m2": -4.32, "asymmetry": 0.17, "Vzz_axis": "at 21° to its shortest bond (to O)", "isotope": "51V", "quadrupole_coupling_size_MHz": 5.43, "highest_NQR_line_MHz": 1.16}, "V2": {"Vzz_1e21_V_per_m2": -3.98, "asymmetry": 0.26, "Vzz_axis": "at 19° to its shortest bond (to O)", "isotope": "51V", "quadrupole_coupling_size_MHz": 5.01, "highest_NQR_line_MHz": 1.07}, "V3": {"Vzz_1e21_V_per_m2": -3.93, "asymmetry": 0.36, "Vzz_axis": "at 21° to its shortest bond (to O)", "isotope": "51V", "quadrupole_coupling_size_MHz": 4.94, "highest_NQR_line_MHz": 1.04}, "V4": {"Vzz_1e21_V_per_m2": -4.17, "asymmetry": 0.26, "Vzz_axis": "at 20° to its shortest bond (to O)", "isotope": "51V", "quadrupole_coupling_size_MHz": 5.24, "highest_NQR_line_MHz": 1.12}, "O1": {"Vzz_1e21_V_per_m2": 3.33, "asymmetry": 0.8, "isotope": "17O", "quadrupole_coupling_size_MHz": 2.06, "highest_NQR_line_MHz": 0.563}, "O2": {"Vzz_1e21_V_per_m2": -4.56, "asymmetry": 0.09, "isotope": "17O", "quadrupole_coupling_size_MHz": 2.82, "highest_NQR_line_MHz": 0.845}, "O3": {"Vzz_1e21_V_per_m2": 3.99, "asymmetry": 0.17, "isotope": "17O", "quadrupole_coupling_size_MHz": 2.47, "highest_NQR_line_MHz": 0.736}, "O4": {"Vzz_1e21_V_per_m2": 3.91, "asymmetry": 0.2, "isotope": "17O", "quadrupole_coupling_size_MHz": 2.42, "highest_NQR_line_MHz": 0.72}, "O5": {"Vzz_1e21_V_per_m2": -4.73, "asymmetry": 0.13, "isotope": "17O", "quadrupole_coupling_size_MHz": 2.93, "highest_NQR_line_MHz": 0.875}, "O6": {"Vzz_1e21_V_per_m2": 3.03, "asymmetry": 0.81, "isotope": "17O", "quadrupole_coupling_size_MHz": 1.88, "highest_NQR_line_MHz": 0.512}, "O7": {"Vzz_1e21_V_per_m2": 3.02, "asymmetry": 0.92, "isotope": "17O", "quadrupole_coupling_size_MHz": 1.87, "highest_NQR_line_MHz": 0.501}, "O8": {"Vzz_1e21_V_per_m2": -4.55, "asymmetry": 0.14, "isotope": "17O", "quadrupole_coupling_size_MHz": 2.82, "highest_NQR_line_MHz": 0.842}, "O9": {"Vzz_1e21_V_per_m2": 3.95, "asymmetry": 0.21, "isotope": "17O", "quadrupole_coupling_size_MHz": 2.45, "highest_NQR_line_MHz": 0.728}, "O10": {"Vzz_1e21_V_per_m2": 3.98, "asymmetry": 0.2, "isotope": "17O", "quadrupole_coupling_size_MHz": 2.47, "highest_NQR_line_MHz": 0.734}, "O11": {"Vzz_1e21_V_per_m2": -4.52, "asymmetry": 0.12, "isotope": "17O", "quadrupole_coupling_size_MHz": 2.8, "highest_NQR_line_MHz": 0.837}, "O12": {"Vzz_1e21_V_per_m2": 3.32, "asymmetry": 0.81, "isotope": "17O", "quadrupole_coupling_size_MHz": 2.06, "highest_NQR_line_MHz": 0.562}}}, "structure": {"cell": {"a": 5.765, "b": 6.669, "c": 6.68, "alpha": 83.71, "beta": 74.64, "gamma": 74.41}, "sites": [["Ni", "1a", 0, 0, 0], ["Co", "1a", 0.4986, 0.1683, 0.8318], ["V", "1a", 0.008, 0.8795, 0.5273], ["V", "1a", 0.4943, 0.2857, 0.3044], ["V", "1a", 0.5063, 0.6967, 0.711], ["V", "1a", 0.9907, 0.4718, 0.1236], ["O", "1a", 0.0267, 0.9965, 0.2958], ["O", "1a", 0.1058, 0.2803, 0.9519], ["O", "1a", 0.1953, 0.4321, 0.2881], ["O", "1a", 0.3053, 0.7298, 0.5449], ["O", "1a", 0.384, 0.8893, 0.8815], ["O", "1a", 0.4777, 0.165, 0.5341], ["O", "1a", 0.527, 0.4655, 0.8295], ["O", "1a", 0.6135, 0.1167, 0.1107], ["O", "1a", 0.6935, 0.4533, 0.2708], ["O", "1a", 0.8043, 0.7149, 0.5659], ["O", "1a", 0.8947, 0.0502, 0.7195], ["O", "1a", 0.9715, 0.7039, 0.0074]], "relaxed_in": "r²SCAN+U (U = 2.4 eV on Ni, 2.3 eV on Co and 1 eV on V)", "starting_structure": "a calculated one from the Materials Project"}, "ground_state": {"method": "r²SCAN+U", "program": "our DFT code", "energy_above_hull_meV_per_atom": 0, "magnetic_order": "ferromagnetic", "kind_of_order_is_decided_in_this_method": false}, "notes_on_the_results": {"notes": ["By Löwdin's projections, V1's d orbitals hold 3.21 electrons, and dxy + dx²−y² − (dxz + dyz)/2 − dz² is −0.21, with z along the axis of Vzz; V2's d orbitals hold 3.21 electrons, and dxy + dx²−y² − (dxz + dyz)/2 − dz² is −0.20, with z along the axis of Vzz; V4's d orbitals hold 3.21 electrons, and dxy + dx²−y² − (dxz + dyz)/2 − dz² is −0.21, with z along the axis of Vzz. These counts move charge from anions to cations, so they compare only between sites with like neighbours, and to about 0.03 electron. A positive imbalance makes Vzz more positive, but uneven p orbitals, which aren't counted, often outweigh it.", "Where the asymmetry is near 1, Vzz's sign and axis say little.", "The remaining notes are on the crystal's structure and ground state.", "The crystal's structure is within 0.1 Å of space group C2.", "The crystal's relaxation began in space group C2 with 18 atoms in the primitive cell, and didn't keep that symmetry.", "The magnetic order is undecided, since the lowest states are too close to rank with confidence.", "The gap depends on the order: in r²SCAN+U and on the same k-points, another state, with opposed spins and no net moment, has a gap that is 0.08 eV wider.", "The electrons with a U may settle in several states, and this is the lowest that a search found in this cell."]}, "run_times": {"this_property": ["Our DFT code, r²SCAN+U single point with electric field gradients (18 atoms, 256 k-points, spin-polarised): 70 s on 16 vCPUs (AMD EPYC).", "Our DFT code, r²SCAN+U single point (18 atoms, 256 k-points, spin-polarised): 2.7 min on 16 vCPUs (AMD EPYC).", "Together these used 62 vCPU-minutes."]}}